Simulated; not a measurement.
{"material": "amorphous Mo₄₄B₄₀N₁₀W₆", "nominal_atomic_percent": {"B": 40.0, "Mo": 44.0, "N": 10.0, "W": 6.0}, "how_its_cells_were_made": "The learned potential PET-MAD-S 1.6 cooled 6 melts of about 100 atoms (starting temperature 3300 to 3700 K) at 91 to 100 K/ps, with its pressure corrected to DFT's, to 45% of their starting temperature, and then to 300 K in a few ps. VASP, in r²SCAN at one k-point, without spin, then relaxed each glass's atoms and volume at 0 K. Springs keep nitrogen atoms from pairing while a cell is hot, so a real melt might lose that nitrogen as gas. So fast a quench leaves more disorder than a real glass has, and the composition may really crystallise or unmix.", "cell": "Number 1 of 6. One cell's values scatter about the glass's.", "atoms_in_the_cell": {"B": 40, "Mo": 44, "N": 10, "W": 6}, "structure": {"method": "A learned potential's quench, relaxed in r²SCAN by VASP.", "cubic_cell_side_angstrom": 10.321, "positions_angstrom": {"B": [[10.13, 6.85, 0.63], [3.96, 6.54, 0.9], [5.07, 2.9, 6.01], [1.08, 0.69, 2.07], [0.96, 7.77, 10.01], [7.28, 9.02, 9.42], [6.78, 2.98, 5.26], [3.62, 8.51, 8.11], [2.43, 3.51, 1.54], [8.66, 9.68, 10.29], [0.82, 3.33, 6.36], [0.85, 7.49, 8.28], [5.63, 5.82, 1.47], [6.7, 6.27, 6.13], [4.95, 2.11, 0.25], [9.01, 4.81, 2.48], [1.53, 4.25, 2.9], [5.51, 6.23, 3.25], [5.75, 7.32, 4.8], [10.21, 8.62, 7.26], [8.84, 3.2, 2.99], [1.99, 8.69, 8.87], [6.77, 6.5, 7.84], [7.66, 5.61, 9.01], [8.58, 0.27, 5.68], [5.93, 9.17, 0.28], [8.57, 3.74, 1.15], [5.65, 2.54, 1.76], [7.66, 1.52, 4.56], [7.71, 4.44, 5.27], [1.58, 3.57, 0.02], [8.12, 7.99, 2.49], [9.98, 3.9, 7.62], [2.67, 10.25, 1.81], [4.58, 0.56, 9.75], [7.76, 8.32, 0.71], [7.46, 2.25, 8.22], [4.0, 3.29, 4.51], [1.87, 4.74, 9.14], [0.99, 2.39, 4.96]], "Mo": [[2.32, 4.48, 4.95], [9.97, 4.35, 4.43], [3.4, 7.13, 4.21], [7.95, 6.08, 1.05], [5.92, 8.13, 2.33], [4.78, 2.18, 8.28], [0.48, 0.48, 6.43], [6.69, 3.66, 10.16], [2.98, 6.65, 9.1], [6.44, 1.03, 6.53], [3.84, 4.74, 2.64], [2.56, 2.04, 3.25], [0.84, 10.2, 10.15], [9.92, 8.48, 4.91], [8.63, 0.06, 8.0], [4.93, 0.39, 1.69], [0.3, 2.88, 1.68], [6.82, 0.92, 9.94], [5.38, 4.89, 4.99], [5.79, 7.08, 9.84], [7.73, 6.48, 4.14], [5.53, 9.54, 8.16], [10.11, 6.72, 2.92], [1.85, 9.8, 4.05], [7.21, 8.46, 6.39], [7.32, 9.63, 4.01], [2.02, 8.28, 6.59], [2.73, 1.6, 0.35], [1.63, 8.3, 1.9], [3.87, 4.24, 10.24], [9.57, 9.55, 2.07], [7.71, 1.61, 2.18], [9.23, 2.25, 9.6], [1.67, 5.65, 0.95], [9.83, 4.79, 9.68], [1.21, 5.49, 7.21], [8.98, 7.55, 9.04], [3.6, 9.02, 0.09], [8.76, 2.62, 6.33], [2.91, 1.98, 6.07], [4.72, 7.02, 6.88], [6.77, 4.2, 2.73], [4.49, 9.47, 5.35], [1.42, 2.58, 8.38]], "N": [[3.42, 0.68, 4.62], [5.34, 9.83, 3.5], [9.03, 7.82, 6.87], [1.39, 7.77, 3.94], [0.16, 0.91, 8.5], [2.84, 6.24, 6.07], [9.69, 6.38, 4.97], [5.15, 4.18, 8.72], [8.64, 0.68, 0.67], [3.11, 6.69, 2.12]], "W": [[2.9, 0.25, 8.15], [9.84, 1.2, 3.88], [3.72, 4.55, 7.35], [6.62, 4.23, 7.34], [5.4, 1.68, 3.98], [8.83, 5.73, 6.82]]}}, "density": {"method": "The volume that VASP's r²SCAN gave after the learned potential's quench.", "known_error": "Against 31 measured amorphous metals it was 3% high on average, and its root-mean-square error in a change was 9%.", "g_per_cm3": 8.91}, "resistivity": {"method": "Calculated by the Kubo–Greenwood formula, in r²SCAN without spin, by our plane-wave PAW DFT code, at 500 eV on a shifted 3×3×3 mesh. The formula's delta function is broadened to a half-width of 0.1 eV at 1/e of its height. The conductivity is averaged over the axes. The structure is VASP's relaxed one, with no thermal motion, so the temperature enters only by the Fermi function. Spin–orbit coupling, localisation beyond the cell, and a real sample's impurities, voids and surfaces are left out.", "known_error": "It narrowly missed our bar on 93 measured amorphous metals with under 40% of Mn, Fe and Co. It was about 10% low on average, and the root-mean-square error of the logarithm was 26% (32% among films), against 53% for one constant. By a split made afterwards, the 71 that are based on transition metals give 21% against 28%, with 83% of clearly different pairs in the right order, where our bar is 85%. All ten that measure over 300 µΩ cm came out at 0.4 to 0.7 of that. Only one of the 93 held nitrogen, and none was a boride or phosphide of an early transition metal.", "cautions": ["Some of these results are doubtful; see the notes after them."], "at_300_k_microohm_cm": 161.0, "at_other_broadenings_microohm_cm": {"0.05 eV": 186.0, "0.2 eV": 162.0, "0.4 eV": 160.0}, "notes_on_the_results": {"cautions": ["In this cell, the program found no broadening at which the conductivity is level at 300 K.", "Among the checked alloys that were calculated at 100 to 200 µΩ cm, one constant did as well as this method (22%), so a small difference from another such alloy may not be real."]}}, "density_of_states": {"method": "Our sums over the same levels, in r²SCAN without spin, by our plane-wave PAW DFT code, each broadened by exp(−x²/s²) with s = 0.15 eV, and counting both spins.", "known_error": "It wasn't checked against measurements. A measured Sommerfeld coefficient is larger than the bare one, by the electrons' coupling to vibrations and spins.", "at_the_fermi_level_per_ev_and_atom": 0.4}, "run_times": ["r²SCAN ground state and Kubo–Greenwood sums in our DFT code (100 atoms): 112 s on 16 vCPUs (AMD EPYC)."]}